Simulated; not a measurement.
{"formula": "Rb2K2HgBi2", "space_group": "R-3m", "property": "Bader charges", "method": {"name": "r²SCAN+rVV10, with Bader's analysis of the density", "program": "our DFT code", "known_error": "In our tests on over 100 crystals, our DFT code's and VASP's mean charges of an element differed by 0.01 e in the median, and by about 0.3 e at most, in perchlorates, where our DFT code's match a calculation with all the electrons."}, "notes": ["A Bader charge is not an oxidation state: in a salt it's usually smaller, and in an alloy it also counts how the atoms share the space.", "Our own script averages the atoms' charges, and gives any maximum of the density on a bond between two like atoms of a non-metal or metalloid to those atoms.", "The values leave out spin–orbit coupling.", "The remaining notes are on the crystal's structure and ground state.", "The ground state's two gaps alone don't show whether spin–orbit coupling has inverted the bands.", "Without spin–orbit coupling, the gap in r²SCAN+rVV10 of a compound of Pb, Bi or Po can be far wider than the real one, as it is in PbTe and Bi₂Te₃.", "With spin–orbit coupling a gap in r²SCAN+rVV10 is usually too narrow, unless the bands are inverted, so it needn't be nearer the real one than the gap without."], "values": {"mean_charges_e": {"Rb": 0.73, "K": 0.74, "Hg": -0.51, "Bi": -1.22}, "mean_basin_volumes_Å3": {"Rb": 35.8, "K": 28.0, "Hg": 45.9, "Bi": 72.9}}, "structure": {"cell": {"a": 6.185, "c": 30.037}, "sites": [["Rb", "6c", 0, 0, 0.3806], ["K", "6c", 0, 0, 0.2085], ["Hg", "3a", 0, 0, 0], ["Bi", "6c", 0, 0, 0.0914]], "relaxed_in": "r²SCAN+rVV10", "starting_structure": "a calculated one from the Open Quantum Materials Database"}, "ground_state": {"method": "r²SCAN+rVV10", "program": "our DFT code", "energy_above_hull_meV_per_atom": 5, "magnetic_order": "none"}, "notes_on_the_results": {"notes": ["The basins leave out 4% of the cell, where the density is under 0.001 electrons per bohr³."]}, "run_times": {"this_property": ["Our DFT code, r²SCAN+rVV10 single point with Bader charges (7 atoms, 108 k-points): 28 s on 4 vCPUs (Intel Xeon)."]}}